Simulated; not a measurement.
{"material": "amorphous SiO₂/largely crystalline HfO₂ with an oxide layer of 75% Nb and 25% Ta", "family": "dipole layers between amorphous silica and largely crystalline hafnia", "design": {"dopant": "Ta", "codopant": "Nb", "share": 75}, "added_cations_1e14_per_cm2": {"Nb": 5.44, "Ta": 1.81}, "method": "Learned potentials made this structure. NEP89 quenched the two films, and PET-MAD relaxed them, and then, with every mass set to 25 u, melted the middle of the stack at 5000 K, held it at 3200 K for 4.5 ps, cooled it to 1400 K in 9 ps and then to 100 K, and relaxed it. r²SCAN at 500 eV (PAW, Γ point, dipole correction) then relaxed it for up to 12 steps, towards 0.12 eV/Å. Atoms tagged 0 stayed where the potentials put them, and those tagged 2 moved as one body. The undoped stacks' and crystalline oxides' values were calculated beforehand in the DFT code, with the same PAW files. A threshold shift is the vacuum step of a blank, which is the same stack with a layer of HfO₂, less this stack's.", "check_against_measurements": "This method missed its check: for six elements, differences between mean shifts were 0.32 V off, where 0.25 was allowed and predicting no change gives 0.44. That supports a large change's direction, and not its size. The other quantities are unchecked. No measured shift was compared for Nb.", "limits": "There is no silicon channel, gate metal or fixed charge, and the layer was put at the interface by hand. The potentials have no explicit long-range electrostatics. PET-MAD's energies favour large dipoles more than r²SCAN's do, so it probably exaggerates differences between layers. The slab's free faces can set its gap. The melt's height is fixed by an assumed volume for each oxide, which the added thickness mostly repeats.", "note": "This is one small glass. Its step scatters from glass to glass by 0.6 to 1.2 V, depending on the layer, so only the mean of many is a prediction. A state's shares are as the DFT code divides it among the atoms, and another division would give other shares.", "zero_of_the_shifts": "The blank only adds HfO₂ to HfO₂, which should shift nothing, yet its vacuum step lies 0.26 ± 0.05 V from that of the stack with no layer, for an unknown cause. So the zero of these shifts is unsure by about that much, and those from the blank were mostly more negative than the measured ones.", "threshold_shift_of_all_cells_V": {"mean": -0.292, "standard_error": 0.065, "cells": 128, "mean_from_the_stack_with_no_layer": -0.027}, "r2SCAN": {"vacuum_step_hafnia_less_silica_eV": -0.815, "slab_gap_eV": 2.844, "highest_filled_state_shares": {"O": 0.95, "Si": 0.0, "Hf": 0.05, "Ta": 0.0, "Nb": 0.0}, "lowest_empty_state_shares": {"O": 0.31, "Si": 0.0, "Hf": 0.08, "Ta": 0.0, "Nb": 0.61}, "threshold_shift_V": -0.777, "largest_force_left_eV_per_angstrom": 0.078, "dopants": {"Nb": {"effective_coordination_number": 4.93, "oxygen_bond_angstrom": 1.928, "share_of_its_oxygens_on_Si": 0.24, "share_of_its_oxygens_on_Hf": 0.62}, "Ta": {"effective_coordination_number": 4.73, "oxygen_bond_angstrom": 1.924, "share_of_its_oxygens_on_Si": 0.18, "share_of_its_oxygens_on_Hf": 0.73}}, "Si_O_Si_bridges": 44, "oxygens_on_one_Si": 8, "O_O_bonds": 0}, "structure_from_the_learned_potentials": {"cell_angstrom": [10.5, 10.5, 30.0], "elements": "O O O Si O O Si O O Si Si Si O O Si Si O Si O Si O Si Si Si O O Si O Si O O O Si Si O O Si O O Si O O Si O O O O O O O O O O Si O Si Si O O Si O O O O O O O O Si O O O O O O O Hf Hf Hf Hf Hf Hf O Hf O Hf O O O O Hf O Hf O O O Hf O O Hf O O O O O O Hf Hf O O O O Hf Hf O O O O O O O O O O Hf O O O O O Hf Hf Hf Hf O Hf O Hf O O O O O Hf O O O O Ta O O O O Ta O O O Nb O Nb Nb O Nb Nb O O O Nb O O O O", "tags": "1001000010000011101111011111001000101000010000101111001100011000011101012112222121111112122211222211221111112121212121112122212122112222121212211111111111111111111111111111", "positions_angstrom": [[1.087, 0.26, 12.974], [1.394, 6.51, 7.668], [8.62, 4.161, 5.411], [0.829, 6.894, 11.342], [8.257, 10.079, 8.95], [5.277, 7.773, 5.882], [3.845, 8.242, 6.45], [9.301, 0.424, 6.849], [5.09, 8.308, 10.426], [4.896, 7.31, 9.161], [1.675, 0.043, 9.036], [8.517, 4.153, 8.539], [9.757, 8.275, 7.582], [2.667, 0.768, 7.999], [8.604, 0.045, 10.476], [7.682, 2.928, 10.793], [4.233, 1.524, 12.758], [6.628, 7.547, 6.736], [4.344, 5.922, 9.811], [1.283, 1.813, 13.483], [3.976, 2.164, 10.154], [7.494, 9.234, 12.81], [4.367, 3.67, 6.453], [4.864, 8.148, 12.033], [10.024, 9.933, 10.946], [7.294, 8.912, 16.036], [9.19, 6.853, 13.53], [1.375, 8.341, 11.846], [2.022, 5.938, 6.286], [6.277, 7.185, 8.303], [7.432, 9.847, 11.33], [3.202, 4.806, 6.319], [3.911, 0.792, 6.989], [8.727, 9.536, 7.5], [6.491, 2.505, 9.794], [3.847, 7.892, 8.054], [0.985, 9.887, 11.626], [3.892, 2.138, 6.031], [4.679, 3.568, 8.043], [0.535, 7.675, 8.389], [0.061, 2.708, 6.58], [8.018, 5.761, 13.321], [7.195, 4.681, 6.081], [7.486, 8.92, 6.669], [1.434, 8.998, 8.632], [0.747, 5.16, 5.569], [9.76, 4.035, 17.547], [3.81, 9.864, 6.208], [0.121, 7.084, 9.873], [8.619, 1.61, 10.928], [6.193, 8.287, 12.942], [0.473, 1.55, 17.327], [7.202, 4.192, 7.619], [10.064, 4.243, 6.23], [8.8, 8.316, 12.972], [3.644, 5.607, 11.267], [5.148, 2.332, 8.971], [7.341, 6.294, 6.02], [0.371, 0.977, 8.835], [3.558, 2.559, 11.69], [2.057, 0.06, 10.593], [2.702, 7.331, 5.696], [9.688, 4.899, 7.682], [8.979, 2.593, 8.655], [5.714, 4.137, 5.603], [2.047, 5.843, 11.154], [4.007, 4.132, 11.798], [8.263, 4.352, 10.133], [9.943, 1.676, 7.704], [4.247, 6.685, 12.322], [5.21, 1.019, 7.985], [3.906, 9.346, 12.544], [10.061, 0.894, 24.589], [0.028, 6.955, 20.207], [6.491, 4.33, 21.056], [1.311, 3.288, 22.573], [3.064, 4.705, 23.055], [1.311, 2.042, 24.161], [8.317, 7.287, 24.164], [9.927, 5.618, 18.885], [6.563, 4.706, 23.054], [7.098, 0.211, 19.193], [2.992, 7.381, 19.71], [6.654, 6.37, 18.829], [8.565, 3.932, 15.232], [4.9, 3.449, 20.27], [4.441, 9.921, 18.846], [8.323, 8.536, 22.582], [8.624, 6.948, 17.935], [1.313, 5.815, 22.774], [10.064, 9.951, 23.067], [1.315, 8.537, 22.581], [1.525, 3.435, 20.29], [10.112, 4.126, 20.613], [10.067, 8.583, 24.544], [3.063, 8.585, 24.537], [8.312, 2.04, 24.159], [3.061, 3.337, 24.53], [5.653, 6.806, 20.415], [5.36, 8.906, 17.058], [10.062, 3.336, 24.535], [4.812, 0.567, 22.77], [10.275, 9.828, 20.817], [6.401, 8.532, 18.748], [3.182, 5.535, 16.7], [3.15, 4.383, 20.909], [4.87, 8.592, 20.444], [1.803, 9.271, 16.676], [4.814, 5.819, 22.766], [3.968, 1.645, 20.519], [6.56, 3.336, 24.525], [6.5, 2.351, 14.827], [3.061, 9.953, 23.063], [4.971, 4.858, 16.544], [3.068, 6.142, 24.583], [2.88, 0.484, 17.198], [8.315, 0.563, 22.775], [3.437, 8.126, 17.126], [1.237, 1.462, 20.056], [3.005, 9.72, 20.924], [3.062, 0.897, 24.586], [5.759, 6.764, 17.025], [1.31, 0.565, 22.776], [4.81, 3.293, 22.571], [6.562, 9.954, 23.063], [8.071, 4.947, 19.314], [6.564, 6.143, 24.582], [6.28, 0.386, 17.324], [8.318, 3.287, 22.573], [8.315, 5.816, 22.771], [10.267, 0.392, 18.965], [8.108, 3.271, 20.451], [4.811, 2.042, 24.155], [4.816, 7.289, 24.161], [10.063, 6.141, 24.587], [10.064, 4.702, 23.059], [2.508, 9.419, 14.852], [1.314, 7.288, 24.165], [2.837, 2.694, 18.596], [6.565, 8.585, 24.535], [1.456, 9.645, 18.786], [4.814, 8.541, 22.579], [6.56, 0.896, 24.583], [1.191, 8.462, 20.539], [10.405, 6.35, 12.568], [5.085, 10.201, 15.194], [0.91, 7.303, 17.47], [1.46, 5.008, 18.864], [8.937, 8.294, 16.603], [5.771, 4.951, 14.728], [4.242, 2.994, 16.297], [7.556, 10.456, 13.858], [1.34, 3.61, 16.032], [2.554, 2.364, 16.666], [7.154, 3.303, 12.264], [2.429, 1.558, 14.694], [10.487, 2.396, 14.188], [9.995, 2.881, 16.134], [8.617, 1.417, 16.212], [7.046, 0.778, 15.499], [7.243, 4.147, 13.97], [9.389, 7.094, 15.145], [3.015, 0.638, 19.35], [2.442, 6.514, 18.106], [6.447, 2.169, 19.702], [1.976, 2.582, 12.211], [8.744, 9.737, 18.293], [3.729, 0.043, 13.976], [10.364, 9.441, 16.232], [8.769, 1.476, 19.713], [5.37, 4.645, 18.548], [6.38, 9.922, 20.903]]}, "structure_after_r2SCAN": {"cell_angstrom": [10.5, 10.5, 30.0], "elements": "O O O Si O O Si O O Si Si Si O O Si Si O Si O Si O Si Si Si O O Si O Si O O O Si Si O O Si O O Si O O Si O O O O O O O O O O Si O Si Si O O Si O O O O O O O O Si O O O O O O O Hf Hf Hf Hf Hf Hf O Hf O Hf O O O O Hf O Hf O O O Hf O O Hf O O O O O O Hf Hf O O O O Hf Hf O O O O O O O O O O Hf O O O O O Hf Hf Hf Hf O Hf O Hf O O O O O Hf O O O O Ta O O O O Ta O O O Nb O Nb Nb O Nb Nb O O O Nb O O O O", "tags": "1001000010000011101111011111001000101000010000101111001100011000011101012112222121111112122211222211221111112121212121112122212122112222121212211111111111111111111111111111", "positions_angstrom": [[1.051, 0.27, 12.95], [1.394, 6.51, 7.668], [8.62, 4.161, 5.411], [0.86, 6.897, 11.321], [8.257, 10.079, 8.95], [5.277, 7.773, 5.882], [3.845, 8.242, 6.45], [9.301, 0.424, 6.849], [5.116, 8.319, 10.407], [4.896, 7.31, 9.161], [1.675, 0.043, 9.036], [8.517, 4.153, 8.539], [9.757, 8.275, 7.582], [2.667, 0.768, 7.999], [8.612, 0.038, 10.47], [7.694, 2.921, 10.775], [4.335, 1.593, 12.747], [6.628, 7.547, 6.736], [4.371, 5.92, 9.808], [1.326, 1.81, 13.434], [3.985, 2.176, 10.146], [7.535, 9.221, 12.785], [4.367, 3.67, 6.453], [4.9, 8.175, 12.012], [10.033, 9.914, 10.922], [7.461, 8.949, 15.959], [9.252, 6.847, 13.502], [1.404, 8.346, 11.824], [2.022, 5.938, 6.286], [6.277, 7.185, 8.303], [7.434, 9.837, 11.309], [3.202, 4.806, 6.319], [3.911, 0.792, 6.989], [8.727, 9.536, 7.5], [6.499, 2.499, 9.781], [3.847, 7.892, 8.054], [0.989, 9.886, 11.61], [3.892, 2.138, 6.031], [4.679, 3.568, 8.043], [0.535, 7.675, 8.389], [0.061, 2.708, 6.58], [8.091, 5.75, 13.298], [7.195, 4.681, 6.081], [7.486, 8.92, 6.669], [1.434, 8.998, 8.632], [0.747, 5.16, 5.569], [9.912, 4.04, 17.518], [3.81, 9.864, 6.208], [0.123, 7.083, 9.868], [8.633, 1.602, 10.916], [6.225, 8.283, 12.933], [0.64, 1.577, 17.22], [7.202, 4.192, 7.619], [10.064, 4.243, 6.23], [8.834, 8.295, 12.923], [3.665, 5.63, 11.26], [5.148, 2.332, 8.971], [7.341, 6.294, 6.02], [0.371, 0.977, 8.835], [3.607, 2.589, 11.677], [2.065, 0.064, 10.588], [2.702, 7.331, 5.696], [9.688, 4.899, 7.682], [8.979, 2.593, 8.655], [5.714, 4.137, 5.603], [2.074, 5.85, 11.112], [4.037, 4.162, 11.796], [8.268, 4.352, 10.129], [9.943, 1.676, 7.704], [4.235, 6.734, 12.306], [5.21, 1.019, 7.985], [3.984, 9.423, 12.473], [10.248, 0.912, 24.488], [0.232, 6.977, 20.127], [6.679, 4.348, 20.955], [1.499, 3.305, 22.472], [3.251, 4.722, 22.954], [1.499, 2.06, 24.06], [8.504, 7.304, 24.063], [10.092, 5.665, 18.803], [6.751, 4.723, 22.953], [7.254, 0.241, 19.11], [3.148, 7.418, 19.601], [6.808, 6.389, 18.739], [8.632, 3.967, 15.229], [5.088, 3.471, 20.186], [4.606, 9.936, 18.749], [8.51, 8.554, 22.481], [8.775, 6.99, 17.875], [1.5, 5.833, 22.673], [10.251, 9.968, 22.966], [1.502, 8.554, 22.48], [1.694, 3.457, 20.201], [10.286, 4.151, 20.528], [10.254, 8.601, 24.443], [3.25, 8.602, 24.436], [8.5, 2.057, 24.058], [3.248, 3.355, 24.428], [5.782, 6.808, 20.306], [5.502, 8.898, 16.975], [10.249, 3.353, 24.434], [4.999, 0.584, 22.67], [10.45, 9.849, 20.712], [6.549, 8.544, 18.655], [3.319, 5.581, 16.603], [3.331, 4.39, 20.805], [5.039, 8.61, 20.35], [1.957, 9.308, 16.582], [5.002, 5.837, 22.665], [4.158, 1.657, 20.393], [6.748, 3.354, 24.424], [6.607, 2.37, 14.823], [3.248, 9.971, 22.962], [5.088, 4.871, 16.468], [3.255, 6.16, 24.482], [3.041, 0.516, 17.105], [8.502, 0.58, 22.674], [3.568, 8.159, 17.024], [1.403, 1.483, 19.954], [3.176, 9.753, 20.822], [3.25, 0.914, 24.484], [5.9, 6.781, 16.931], [1.498, 0.582, 22.675], [4.997, 3.31, 22.47], [6.75, 9.971, 22.962], [8.244, 5.0, 19.244], [6.752, 6.16, 24.481], [6.425, 0.39, 17.247], [8.506, 3.305, 22.472], [8.502, 5.833, 22.67], [10.423, 0.416, 18.885], [8.294, 3.301, 20.357], [4.998, 2.06, 24.054], [5.003, 7.306, 24.06], [10.251, 6.158, 24.486], [10.252, 4.72, 22.958], [2.619, 9.456, 14.743], [1.502, 7.305, 24.064], [2.965, 2.716, 18.492], [6.753, 8.602, 24.434], [1.615, 9.673, 18.681], [5.001, 8.559, 22.478], [6.748, 0.914, 24.482], [1.378, 8.495, 20.446], [10.47, 6.338, 12.555], [5.217, 10.207, 15.133], [1.024, 7.318, 17.374], [1.627, 5.034, 18.784], [9.097, 8.337, 16.55], [5.821, 4.974, 14.622], [4.334, 3.032, 16.196], [7.651, 10.466, 13.803], [1.446, 3.665, 15.942], [2.642, 2.402, 16.572], [7.173, 3.298, 12.245], [2.488, 1.559, 14.622], [10.55, 2.45, 14.125], [10.095, 2.927, 16.066], [8.75, 1.447, 16.174], [7.187, 0.784, 15.458], [7.304, 4.141, 13.942], [9.508, 7.106, 15.096], [3.178, 0.67, 19.232], [2.57, 6.544, 18.01], [6.627, 2.199, 19.593], [2.027, 2.56, 12.16], [8.899, 9.756, 18.204], [3.858, 0.091, 13.932], [10.519, 9.478, 16.145], [8.938, 1.496, 19.626], [5.545, 4.652, 18.449], [6.554, 9.941, 20.804]]}, "run_times": ["melt and quench of 2 cells with the learned potential PET-MAD, 64 runs (172 atoms): 2,526 to 6,703 s each on 4 vCPUs (AMD EPYC, Intel Xeon).", "r²SCAN relaxation, 128 runs (172 atoms): 105 to 1,336 s each on 16 vCPUs (AMD EPYC, Intel Xeon).", "HSE06 single point, 4 runs (172 atoms): 536 to 884 s each on 16 vCPUs (AMD EPYC)."]}